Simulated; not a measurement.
{"formula": "SrZn2F6", "space_group": "C2/m", "property": "spin–orbit splittings at the band edges", "method": {"name": "r²SCAN with spin–orbit coupling", "program": "dft", "known_error": "In our tests on 11 semiconductors with no atom heavier than tellurium, r²SCAN's split-off energies were typically 5% under the measured ones (in Carrier and Wei, arXiv:cond-mat/0403409), while its gaps are usually too narrow, and its spin splittings have had only one test against measurement (Sakano et al., arXiv:1205.3005)."}, "notes": ["The bands, and so the gap, were made self-consistent with spin–orbit coupling, with no atom moved.", "The crystal has an inversion, which with time reversal keeps every level twofold, so no band's spins are split.", "Coordinates of k are in the reciprocal axes of the conventional cell.", "The remaining notes are on the crystal's structure and ground state.", "The gap of a halide in r²SCAN is typically 25 to 35% too narrow, by our tests."], "caution": "The crystal's structure or ground state is in some doubt; see the notes after the results.", "structure": {"cell": {"a": 10.188, "b": 4.01, "c": 7.389, "beta": 119.24}, "sites": [["Sr", "2a", 0, 0, 0], ["Zn", "4i", 0.1731, 0, 0.5931], ["F", "4i", 0.0175, 0, 0.6844], ["F", "4i", 0.2855, 0, 0.4154], ["F", "4i", 0.3422, 0, 0.877]], "relaxed_in": "r²SCAN", "starting_structure": "a calculated one from the Alexandria database"}, "values": {"r²SCAN_gap_without_the_coupling_eV": 5.18, "r²SCAN_gap_with_the_coupling_eV": 5.18, "valence_top_at": "near k = (0.04, 0.46, 0.46)", "conduction_bottom_at": "Γ", "valence_spin_splitting_meV": 0, "valence_spin_splitting_coefficient_α_eV_Å": 0, "conduction_spin_splitting_meV": 0, "conduction_spin_splitting_coefficient_α_eV_Å": 0}, "ground_state": {"method": "r²SCAN", "program": "dft", "energy_above_hull_meV_per_atom": 28, "magnetic_order": "none"}, "notes_on_the_results": {"notes": ["Without the coupling, neither edge is a threefold level that lies clear of the other bands, so no split-off energy is given.", "The remaining notes are on the crystal's structure and ground state.", "Another structure of this formula, one from Alexandria in space group P-31m, lies 16 meV per atom below the crystal."]}, "run_times": {"this_property": ["r²SCAN+SOC single point with band energies (9 atoms, 72 k-points, with a search for the band edges over many further k-points): 8 s on 16 vCPUs (AMD EPYC)."]}}